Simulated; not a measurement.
{"formula": "Cu2SnTe3", "space_group": "Imm2", "property": "Seebeck coefficient against doping and temperature", "of": {"carriers": "electrons"}, "method": {"name": "Boltzmann equation at a constant relaxation time, on r²SCAN's bands with spin–orbit coupling and without rVV10", "program": "The DFT code and BoltzTraP2 26.3.1", "known_error": "In our tests on six undoped semimetals at 300 K, it had the wrong sign in four, and missed the measured coefficients by 9 to 177 μV/K. In later tests with the DFT code on ScAs and WSi₂, whose bands overlap by over 1 eV, it had the right signs, and missed their small coefficients by up to 7 μV/K. Our only test on a doped crystal whose bands overlap by over 0.1 eV in r²SCAN was Cu₃SbSe₄, which is really a semiconductor, and there it missed measured coefficients by up to 340 μV/K."}, "notes": ["BoltzTraP2 interpolated the bands from 723 k-points that symmetry leaves distinct, and misses further points near the edges by about 1 meV.", "Each mass is that of one parabolic band with as many electrons and the same conductivity or Seebeck coefficient. Those are of the electrons alone, and count the undoped crystal's own among them.", "The values without an axis are for grains of all orientations side by side.", "While one sign of carrier conducts, the coefficient depends on how the relaxation time changes with energy, and not on its length. The second set of values has scattering in proportion to the density of states, which in doped crystals missed measurements by more, nearly always falling short, and sometimes had the wrong sign. Among undoped semimetals it had the measured sign in CoSi, NbP, NbAs, TaAs and ScAs, but on r²SCAN's bands not in Fe₂VAl.", "Doping only moves the Fermi level in the static crystal's bands, which is crude at 10²¹ per cm³. Phonon drag and polarons are left out, and whether the crystal can be so doped or so heated isn't calculated.", "The remaining notes are on the crystal's structure and ground state.", "r²SCAN+rVV10 puts Cu's and Ag's filled d levels too high, so such a compound's gap is typically 0.6 to 1.1 eV too narrow, and can close."], "caution": "Some of these results are doubtful; see the notes after them.", "values": {"net_doping_per_cm3": [1e+18, 1e+19, 1e+20, 1e+21], "seebeck_coefficient_microvolt_per_K": {"300 K": [0, -1, -11, -38], "600 K": [-7, -9, -30, -69], "900 K": [-15, -17, -37, -84]}, "seebeck_coefficient_with_scattering_by_density_of_states_microvolt_per_K": {"300 K": [-11, -12, -13, 9], "600 K": [-15, -15, -14, 14], "900 K": [-10, -10, -9, 14]}, "seebeck_coefficient_by_axis_microvolt_per_K": {"a": {"300 K": [-1, -2, -13, -37], "600 K": [-5, -7, -28, -66], "900 K": [-10, -12, -31, -81]}, "b": {"300 K": [-12, -12, -18, -42], "600 K": [-35, -37, -52, -74], "900 K": [-57, -59, -75, -92]}, "c": {"300 K": [11, 10, -1, -37], "600 K": [11, 9, -13, -67], "900 K": [8, 6, -15, -80]}}, "conductivity_over_relaxation_time_1e18_per_ohm_m_s": {"300 K": [18, 18, 18, 60], "600 K": [20, 20, 21, 56], "900 K": [24, 24, 25, 52]}, "conductivity_over_relaxation_time_by_axis_1e18_per_ohm_m_s": {"a": {"300 K": [24, 24, 25, 78], "600 K": [28, 28, 29, 74], "900 K": [34, 34, 35, 69]}, "b": {"300 K": [12, 13, 14, 54], "600 K": [14, 14, 15, 49], "900 K": [17, 17, 18, 45]}, "c": {"300 K": [16, 16, 15, 48], "600 K": [18, 18, 18, 45], "900 K": [22, 22, 22, 41]}}, "undoped_seebeck_coefficient_microvolt_per_K": {"300 K": 0, "600 K": -7, "900 K": -15}, "undoped_seebeck_coefficient_with_scattering_by_density_of_states_microvolt_per_K": {"300 K": -11, "600 K": -15, "900 K": -10}, "undoped_seebeck_coefficient_by_axis_microvolt_per_K": {"a": {"300 K": 0, "600 K": -5, "900 K": -9}, "b": {"300 K": -11, "600 K": -35, "900 K": -57}, "c": {"300 K": 11, "600 K": 11, "900 K": 9}}, "undoped_conductivity_over_relaxation_time_1e18_per_ohm_m_s": {"300 K": 18, "600 K": 20, "900 K": 24}, "undoped_conductivity_over_relaxation_time_by_axis_1e18_per_ohm_m_s": {"a": {"300 K": 24, "600 K": 28, "900 K": 34}, "b": {"300 K": 12, "600 K": 14, "900 K": 17}, "c": {"300 K": 16, "600 K": 18, "900 K": 22}}, "undoped_carriers_of_each_sign_per_cm3": {"300 K": 1.1e+20, "600 K": 1.4e+20, "900 K": 1.9e+20}, "fermi_level_above_the_conduction_band_bottom_eV": {"300 K": [0.24, 0.24, 0.28, 0.52], "600 K": [0.24, 0.24, 0.28, 0.5], "900 K": [0.24, 0.24, 0.27, 0.47]}, "conductivity_mass_in_electron_masses": {"300 K": [0.29, 0.29, 0.32, 0.47], "600 K": [0.32, 0.32, 0.34, 0.51], "900 K": [0.38, 0.38, 0.4, 0.57]}, "seebeck_mass_in_electron_masses": {"300 K": [0.36, 0.37, 0.41, 1.3], "600 K": [0.47, 0.47, 0.54, 1.2], "900 K": [0.63, 0.64, 0.69, 1.1]}, "highest_power_factor_over_relaxation_time_1e10_W_per_m_K2_s": {"300 K": 9.1, "600 K": 27, "900 K": 36}, "doping_at_that_power_factor_per_cm3": {"300 K": 7e+20, "600 K": 1e+21, "900 K": 1e+21}, "seebeck_coefficient_at_that_power_factor_microvolt_per_K": {"300 K": -44, "600 K": -70, "900 K": -84}, "overlap_of_these_bands_eV": 0.4}, "structure": {"cell": {"a": 4.337, "b": 12.916, "c": 6.045}, "sites": [["Cu", "4d", 0, 0.3297, 0], ["Sn", "2a", 0, 0, 0.0269], ["Te", "2b", 0, 0.5, 0.2202], ["Te", "4d", 0, 0.1801, 0.2776]], "relaxed_in": "r²SCAN+rVV10", "starting_structure": "a calculated one from the Materials Project"}, "ground_state": {"method": "r²SCAN+rVV10", "program": "dft", "energy_above_hull_meV_per_atom": 18, "magnetic_order": "none"}, "notes_on_the_results": {"notes": ["The undoped crystal's own electrons and holes change the coefficient by 10 μV/K or more up to 10²⁰ per cm³ at 300 K, up to 10²⁰ at 600 K and up to 10²⁰ at 900 K, and the second set's often at heavier doping and lower temperature too. Those values hang on the overlap, and on giving electrons and holes the same relaxation time. r²SCAN can close a real gap. HSE06 gives these bands no gap.", "The bands have an overlap of 0.40 eV, against an overlap of 0.30 eV without spin–orbit coupling. A narrow gap or an overlap can change much with the method, and these results with it.", "Within 0.3 eV of their bottom, the conduction bands have minima at a point near k = (0, 0.96, 0.33) (2 valleys). Here k is in the reciprocal axes of the conventional cell. Valleys with a barrier of under 15 meV between them count as one.", "If the real crystal has a gap, even HSE06 may leave it too narrow or closed, since the structure was relaxed without one, which can move the bonds that set it.", "The undoped values hang on the overlap, and the coefficient above all on the assumption that electrons and holes have the same relaxation time.", "The highest power factor is sought among the dopings of 10¹⁷ to 10²¹ per cm³ that give the coefficient the carriers' own sign, and leave the Fermi level within 0.5 eV of the overlap. At 900 K it is still rising at one of those limits. At 300, 600 and 900 K its coefficient is under 100 μV/K in size, so the carriers' own conduction of heat would leave a poor thermoelectric."]}, "run_times": {"this_property": ["r²SCAN single point, 2 runs (6 atoms): 8 s (72 k-points) and 30 s (540 k-points) on 4 vCPUs (AMD EPYC).", "r²SCAN single point with band energies, 2 runs (6 atoms, 243 k-points): 28 s (bands at 220 k-points) and 31 s (bands at 712 k-points) on 16 vCPUs.", "r²SCAN single point with band energies (6 atoms, 243 k-points, bands at 15 k-points): 13 s on 4 vCPUs (AMD EPYC).", "r²SCAN+SOC single point with band energies, 4 runs (6 atoms, 320 k-points): from 45 s (bands at 48 k-points) to 2.0 min (bands at 258 k-points) on 16 vCPUs (AMD EPYC), summing to 6.0 min.", "BoltzTraP2, band interpolation and Boltzmann transport (6 atoms, 12 bands, 723 irreducible k-points): 31 s on 4 vCPUs (AMD EPYC).", "BoltzTraP2, band interpolation and search for valleys (6 atoms, 12 bands, 723 irreducible k-points): 25 s on 4 vCPUs (AMD EPYC).", "Together these used 2.0 vCPU-hours."]}}